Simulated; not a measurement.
{"molecule": "Ni(CO)2(NH3)", "what": "How amminedicarbonylnickel ionises, takes up an electron and breaks into ions, in the gas", "formula": "C2H3NNiO2", "ligands": {"CO": "carbonyl", "NH3": "ammine"}, "about": "Each species is calculated as one molecule in vacuum, in its lowest form found. Molecules are chosen to fill series, and some have never been made.", "series": ["The ions of M(CO)2(NH3), in the gas", "The ions of Ni(CO)2L (L neutral), in the gas", "The ions of Ni(CO)ₙ(NH3), in the gas", "Ions by the loss of CO from M(CO)2(NH3), in the gas", "Ions by the loss of CO from Ni(CO)2L (L neutral), in the gas", "Ions by the loss of CO from Ni(CO)ₙ(NH3), in the gas", "Ions by the loss of NH3 from M(CO)2(NH3), in the gas", "Ions by the loss of L from Ni(CO)2L (L neutral), in the gas", "Ions by the loss of NH3 from Ni(CO)ₙ(NH3), in the gas"], "method": {"program": "PySCF 2.15.1, with density fitting. Our own code converges most of its orbitals, by direct minimisation, moves the atoms, and does some of its sums in a faster order.", "structures": "Relaxed in ωB97X-D3(BJ) and def2-TZVP (def2-SVP on C and H past 12 atoms), with core potentials beyond Kr, and with diffuse s and p functions for an anion. Differences of its forces gave the harmonic vibrations. Hirshfeld's charges and spins rest on spherical, spin-restricted Hartree–Fock atoms in their ground configurations, with fractional fillings.", "search": "A neutral's shapes, conformers and spins were searched with the learned potential OrbMol-v2, and then with DFT. Each ion was relaxed in its likely spins, first in def2-SVP, from the neutral's structure, from forms that the potential proposed and, with up to 8 atoms, from stretched and bent ones. It's the lowest form that any start reached, even if its bonds changed. Other isomers weren't searched for, and may lie lower.", "energies": "Differences of single points on those structures, with all electrons and scalar relativity (X2C), in x2c-TZVPPall with diffuse s, p and d functions (on H, x2c-TZVPall with a diffuse s). Each electronic state is the lowest found in ωB97X-D3(BJ), and the other methods start from it. Open shells are unrestricted, and so is a singlet where that was found to lower it. The main method is ωB97M-V, whose VV10 term is added after convergence, and B2GP-PLYP is a double hybrid. Each species has the spin that is lowest in ωB97M-V, unless all three other functionals put another lower. PBE0, and r²SCAN more so, tend to spread a hole or an extra electron too widely, which makes such ions too stable. An anion counts only if it holds its electron, in ωB97M-V and at its own structure, since the energy of one that doesn't depends on the basis.", "CCSD(T)": "On BHandHLYP's determinant of the same state, in x2c-QZVPPall with diffuse s to f functions (on H, x2c-TZVPPall with diffuse s and p). The empty orbitals are cut to the natural ones with fillings over about 10⁻⁴, and MP2 adds the rest. The valence is correlated, with the outer core of groups 1 to 12 and the filled d shell of groups 13 and 14. It isn't extrapolated to a complete basis.", "shared_terms": "Every method's value includes the same spin–orbit shift, from two-component X2C with Boettger's screening, in a split-valence basis, with 30% exact and 70% non-collinear Slater exchange, whose spin part is scaled where a transition metal's spin would otherwise change. In tests that scaling itself lowered a state by up to 0.14 eV (2% of an ionisation energy), and which states had it isn't recorded. The shift can also miss much of a degenerate level's lowering, which matters most in small radicals of heavy metals. Adiabatic values and thresholds are for 0 K, with the same unscaled zero-point energies. Vertical ones have none. An affinity is positive where the anion lies below the neutral.", "neutrals_whose_search_was_refined_in_PBE0-D3(BJ)_in_dft": ["Ni(CO)2(NH3)", "CO", "Ni(CO)2", "NH3"]}, "checks_against_measurements": ["On 24 measured vertical ionisation energies of transition metals' compounds (d⁰ and d¹⁰ halides and oxides, metallocenes and two carbonyls), ωB97M-V is off by a mean of 0.22 eV (2.3%), which passes the limit of 5% that was set beforehand, as do its trends. It had no case like this one, so this counts as unchecked.", "On 23 measured adiabatic ionisation energies of transition metals' compounds (small oxides, carbonyls, Cp compounds and three monofluorides), ωB97M-V is off by a mean of 0.22 eV (2.9%), which passes the limit of 5% that was set beforehand, as do its trends. It had no case like this one, so this counts as unchecked.", "On 16 measured thresholds of dissociative ionisation (of halomethanes, three hydrides and three carbonyls), ωB97M-V is off by a mean of 0.25 eV (2.1%), which passes the limit of 3% that was set beforehand, as do its trends. It had no case like this one, so this counts as unchecked.", "Vertical affinities and the other thresholds have no check of their own."], "check_of_the_search": "120 of these molecules, of up to 25 atoms, were drawn at random and calculated again from other starts, with twice the search. Of 63 main-group ones, 59 kept their ionisation energies and adiabatic affinity within 0.05 eV (about 0.5% of an ionisation energy), and in 1 a value changed by over 0.2 eV or only one search found the ion. Of 57 with a transition metal, 54 kept their ionisation energies and adiabatic affinity within 0.05 eV (about 0.5% of an ionisation energy), and in none a value changed by over 0.2 eV or only one search found the ion.", "check_in_a_second_code": "Psi4 1.11 repeated ωB97M-V's single points for 56 small molecules drawn at random, from its own first guess and with no search for the electronic state. Of 99 adiabatic ionisation energies and affinities, 88 agree within 0.02 eV (about 0.2% of an ionisation energy, or 1% of an affinity), and 9 differ by over 0.1 eV. In 8 of those Psi4's total energies are the higher, as they would be if it stopped in a higher state. The median difference is 0.3 meV. ", "doubts": ["Some of these results are doubtful; see the notes after them."], "ionisation": {"vertical_ionisation_energy": {"eV": {"ωB97M-V": 6.94, "PBE0-D3(BJ)": 7.05, "r²SCAN-D4": 7.58, "B2GP-PLYP-D3(BJ)": 8.68, "CCSD(T)": 7.44}, "agreement": "They agree on its sign, and span 1.74 eV (25% of ωB97M-V's).", "of_which_eV": {"spin–orbit": -0.01}}, "adiabatic_ionisation_energy": {"eV": {"ωB97M-V": 6.33, "PBE0-D3(BJ)": 6.53, "r²SCAN-D4": 7.26, "B2GP-PLYP-D3(BJ)": 8.25, "CCSD(T)": 7.0}, "agreement": "They agree on its sign, and span 1.92 eV (30% of ωB97M-V's).", "of_which_eV": {"zero-point": 0.01, "spin–orbit": 0.0}}, "the_ion's_relaxation_from_the_neutral's_structure_in_ωB97M-V_eV": -0.62, "the_orbital_that_is_emptied_in_ωB97M-V": {"percent_on": {"Ni 3d": 75, "C 2p": 9, "C 2s": 6, "O 2p": 5, "beyond the free atoms' filled and partly filled shells": 5}, "rms_radius_Å": 1.2, "without_that_electron_it_is_a": "doublet"}}, "attachment": {"notes": ["At the neutral's structure, Ni(CO)2(NH3)⁻ isn't bound in these calculations, so no vertical affinity is given.", "The lowest form found of Ni(CO)2(NH3)⁻ doesn't hold its electron in ωB97M-V.", "With its dipole of 5.6 D in ωB97M-V, the neutral may hold an electron very weakly at its own structure, farther out than these bases reach."]}, "breaking": {"a_threshold_is": "The least energy that an electron has to bring, for two parts at rest in their lowest forms. An ion can appear later than that, since no barrier or rate of breaking is calculated, and attachment happens only at the molecule's resonances, which aren't calculated either. A negative threshold means that the step gives out energy. To break a bond into neutrals or an ion pair, an electron usually has to excite the molecule first, which can take several eV more than the energy given. Only the breaks that are listed were calculated, and another, such as one within a ligand or the loss of H2 or HX, may need less.", "breaks": [{"parts": [{"species": "Ni(CO)(NH3)", "name": "ammine(carbonyl)nickel", "spins": {"Ni(CO)(NH3)": "singlet"}, "notes": ["Its ions weren't calculated here."]}, {"species": "CO", "name": "carbon monoxide", "spins": {"CO": "singlet", "CO⁺": "doublet"}, "in_ωB97M-V_eV": {"adiabatic ionisation energy": 14.21}, "notes": ["No form of CO⁻ was found that holds its electron and lies less than 1 eV above CO, in ωB97X-D3(BJ) and without zero-point energy."]}], "thresholds": [{"bond dissociation energy at 0 K": "Ni(CO)2(NH3) → Ni(CO)(NH3) + CO", "eV": {"ωB97M-V": 0.99, "PBE0-D3(BJ)": 1.21, "r²SCAN-D4": 1.56, "B2GP-PLYP-D3(BJ)": 1.39, "CCSD(T)": 1.11}, "agreement": "They agree on its sign, and span 0.57 eV (58% of ωB97M-V's).", "of_which_eV": {"zero-point": -0.07, "spin–orbit": 0.0}}, {"dissociative ionisation": "e⁻ + Ni(CO)2(NH3) → Ni(CO)(NH3) + CO⁺ + 2 e⁻", "eV": {"ωB97M-V": 15.2, "PBE0-D3(BJ)": 15.19, "r²SCAN-D4": 15.39, "B2GP-PLYP-D3(BJ)": 15.42, "CCSD(T)": 15.11}, "agreement": "They agree on its sign, and span 0.31 eV (2% of ωB97M-V's).", "of_which_eV": {"zero-point": -0.06, "spin–orbit": 0.0}, "dissociation_energy_of_Ni(CO)2(NH3)⁺_into_these_in_ωB97M-V_eV": 8.88}]}, {"parts": [{"species": "Ni(CO)2", "name": "dicarbonylnickel", "spins": {"Ni(CO)2": "singlet", "Ni(CO)2⁺": "doublet", "Ni(CO)2⁻": "doublet"}, "in_ωB97M-V_eV": {"adiabatic ionisation energy": 7.22, "adiabatic electron affinity": 0.46}}, {"species": "NH3", "name": "ammonia", "spins": {"NH3": "singlet", "NH3⁺": "doublet"}, "in_ωB97M-V_eV": {"adiabatic ionisation energy": 10.12}, "notes": ["No form of NH3⁻ was found that holds its electron and lies less than 1 eV above NH3, in ωB97X-D3(BJ) and without zero-point energy."]}], "thresholds": [{"bond dissociation energy at 0 K": "Ni(CO)2(NH3) → Ni(CO)2 + NH3", "eV": {"ωB97M-V": 0.88, "PBE0-D3(BJ)": 0.93, "r²SCAN-D4": 1.11, "B2GP-PLYP-D3(BJ)": 1.22, "CCSD(T)": 1.07}, "agreement": "They agree on its sign, and span 0.34 eV (39% of ωB97M-V's).", "of_which_eV": {"zero-point": -0.11, "spin–orbit": 0.0}}, {"dissociative ionisation": "e⁻ + Ni(CO)2(NH3) → Ni(CO)2⁺ + NH3 + 2 e⁻", "eV": {"ωB97M-V": 8.1, "PBE0-D3(BJ)": 8.44, "r²SCAN-D4": 9.42, "B2GP-PLYP-D3(BJ)": 10.21, "CCSD(T)": 8.94}, "agreement": "They agree on its sign, and span 2.11 eV (26% of ωB97M-V's).", "of_which_eV": {"zero-point": -0.11, "spin–orbit": -0.01}, "dissociation_energy_of_Ni(CO)2(NH3)⁺_into_these_in_ωB97M-V_eV": 1.78}, {"dissociative ionisation": "e⁻ + Ni(CO)2(NH3) → Ni(CO)2 + NH3⁺ + 2 e⁻", "eV": {"ωB97M-V": 11.0, "PBE0-D3(BJ)": 10.95, "r²SCAN-D4": 11.04, "B2GP-PLYP-D3(BJ)": 11.27, "CCSD(T)": 11.21}, "agreement": "They agree on its sign, and span 0.32 eV (3% of ωB97M-V's).", "of_which_eV": {"zero-point": -0.16, "spin–orbit": 0.0}, "dissociation_energy_of_Ni(CO)2(NH3)⁺_into_these_in_ωB97M-V_eV": 4.67}, {"dissociative attachment": "e⁻ + Ni(CO)2(NH3) → Ni(CO)2⁻ + NH3", "eV": {"ωB97M-V": 0.42, "PBE0-D3(BJ)": 0.26, "r²SCAN-D4": 0.33, "B2GP-PLYP-D3(BJ)": 2.52, "CCSD(T)": 0.69}, "agreement": "They agree on its sign, and span 2.26 eV (538% of ωB97M-V's).", "of_which_eV": {"zero-point": -0.14, "spin–orbit": 0.0}}, {"ion pair": "e⁻ + Ni(CO)2(NH3) → Ni(CO)2⁻ + NH3⁺ + e⁻", "eV": {"ωB97M-V": 10.54, "PBE0-D3(BJ)": 10.28, "r²SCAN-D4": 10.27, "B2GP-PLYP-D3(BJ)": 12.57, "CCSD(T)": 10.83}, "agreement": "They agree on its sign, and span 2.30 eV (22% of ωB97M-V's).", "of_which_eV": {"zero-point": -0.18, "spin–orbit": 0.0}}]}], "notes": ["Some or all of the channels that give an ion of Ni(CO)(NH3) are missing here, and they may need much less than those given."]}, "structures": [{"species": "Ni(CO)2(NH3)", "spin": "singlet", "in_ωB97X-D3(BJ)": {"parts": [{"part": "Ni", "count": 1, "Hirshfeld_charge_e": -0.05}, {"part": "CO", "count": 2, "distances_Å": {"Ni–C": 1.764}, "Hirshfeld_charge_e": -0.1}, {"part": "NH3", "count": 1, "distances_Å": {"Ni–N": 2.062}, "Hirshfeld_charge_e": 0.26}], "angles_degrees": {"C–Ni–C": [120], "C–Ni–N": [120]}, "zero_point_energy_eV": 1.473, "atoms_Å": "Ni 0.000 0.000 0.000; C -0.200 0.550 -1.664; O -0.210 0.947 -2.737; C 1.546 0.214 0.823; O 2.589 0.407 1.251; N -1.587 -0.872 0.988; H -2.177 -1.411 0.365; H -1.295 -1.476 1.747; H -2.161 -0.136 1.387"}}, {"species": "Ni(CO)2(NH3)⁺", "spin": "doublet", "⟨S²⟩_in_ωB97M-V": 0.76, "starts_relaxed": {"by the learned potential": 18, "by DFT": 3}, "in_ωB97X-D3(BJ)": {"parts": [{"part": "Ni", "count": 1, "Hirshfeld_charge_e": 0.25, "Hirshfeld_spin": 0.92}, {"part": "CO", "count": 1, "distances_Å": {"Ni–C": 1.939}, "Hirshfeld_charge_e": 0.18, "Hirshfeld_spin": 0.02}, {"part": "CO", "count": 1, "distances_Å": {"Ni–C": 1.917}, "Hirshfeld_charge_e": 0.2, "Hirshfeld_spin": 0.03}, {"part": "NH3", "count": 1, "distances_Å": {"Ni–N": 2.017}, "Hirshfeld_charge_e": 0.36, "Hirshfeld_spin": 0.02}], "angles_degrees": {"C–Ni–C": [101], "C–Ni–N": [108, 151]}, "zero_point_energy_eV": 1.479, "atoms_Å": "Ni 0.000 0.000 0.000; C -0.175 0.691 -1.804; O -0.269 1.093 -2.844; C 1.837 0.408 0.368; O 2.910 0.653 0.568; N -1.781 -0.771 0.551; H -2.075 -1.537 -0.051; H -1.771 -1.142 1.500; H -2.528 -0.080 0.524"}}], "notes_on_the_results": {"doubts": ["ωB97M-V is 0.84 eV from CCSD(T) for e⁻ + Ni(CO)2(NH3) → Ni(CO)2⁺ + NH3 + 2 e⁻ (and over 0.35 eV for the vertical ionisation energy and the adiabatic ionisation energy), so the main value is unsure.", "CCSD(T) is unsure, since its triples move it by 1.39 eV for e⁻ + Ni(CO)2(NH3) → Ni(CO)2⁺ + NH3 + 2 e⁻ (and over 0.6 eV for the vertical ionisation energy and the adiabatic ionisation energy).", "The double hybrid lies 2.10 eV outside the other functionals' range for e⁻ + Ni(CO)2(NH3) → Ni(CO)2⁻ + NH3 (and over 0.6 eV for the adiabatic ionisation energy, the vertical ionisation energy and 2 more thresholds). Either side may be wrong, as where one determinant describes a species badly.", "In the reference determinant of CCSD(T), Ni(CO)2⁻ is a mixture of spins (⟨S²⟩ is 1.10, against 0.75 for a pure doublet), which makes CCSD(T) and B2GP-PLYP-D3(BJ) less sure."]}, "run_times": ["ωB97X-D3(BJ) relaxations of a neutral species, with its vibrations, and its single points in four functionals and with spin–orbit coupling, and its ions at that structure, its Hartree–Fock orbitals and its dipole in small fields, in PySCF, 4 runs (2 to 9 atoms): 21 to 794 s each on 4 vCPUs (AMD EPYC).", "CCSD(T) in a quadruple-zeta basis, in PySCF, 10 runs (5 to 9 atoms): 113 to 3,008 s each on 16 vCPUs (AMD EPYC, Intel Xeon).", "search over the ions' shapes, conformers and spins, with the learned potential OrbMol-v2, 3 runs (4 to 9 atoms): 15 to 35 s each on 4 vCPUs (AMD EPYC, Intel Xeon).", "ωB97X-D3(BJ) relaxations of a cation, with its vibrations, and its single points in four functionals and with spin–orbit coupling, in PySCF, 4 runs (2 to 9 atoms): 26 to 891 s each on 4 vCPUs (AMD EPYC).", "ωB97X-D3(BJ) relaxations of an anion, in PySCF, 3 runs (2 to 9 atoms): 14 to 1,224 s each on 4 vCPUs (AMD EPYC).", "search over shapes, conformers and spins, with the learned potential OrbMol-v2 (7 atoms): 28 s on 4 vCPUs (AMD EPYC).", "ωB97X-D3(BJ) relaxations of a neutral species, with its vibrations, and its single points in four functionals and with spin–orbit coupling, in PySCF (7 atoms): 297 s on 4 vCPUs (AMD EPYC).", "CCSD(T) in a quadruple-zeta basis, in PySCF, 4 runs (2 to 4 atoms): 7 to 11 s each on 4 vCPUs (AMD EPYC).", "ωB97X-D3(BJ) relaxations of an anion, with its vibrations, and its single points in four functionals and with spin–orbit coupling, in PySCF (5 atoms): 874 s on 4 vCPUs (AMD EPYC)."]}